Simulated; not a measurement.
{"material": "amorphous Zn₀.₉Zr₀.₁O₁.₁ on 4H-SiC", "family": "amorphous insulators on GaN and silicon carbide", "design": {"channel": "4H-SiC", "host": "Zn", "guest": "Zr", "share": 0.1, "nitrogen": 0}, "what": "one periodic stack of amorphous Zn₀.₉Zr₀.₁O₁.₁ and 4H-SiC(0001), with two interfaces", "formula": "Zn54Zr6C120H24O78Si120", "method": "Quenched from the melt with the learned potential PET-MAD, and partly relaxed in r²SCAN with the channel's inner planes held. The barriers use this stack's line-up, HSE06 edges for the channel, and dielectric-dependent PBE0 edges for the vibrating glass. The channel is two mirrored halves, whose backs are capped with hydrogen and face each other across a gap.", "check_against_measurements": {"summary": "Barriers for holes were compared with 18 photoemission values from three groups, mostly of simple oxides on GaN. A change of insulator within one group's values was 0.63 eV off, against 1.03 eV for predicting no change, but among the metal oxides alone it was hardly better than predicting no change. Barriers for electrons failed the same check (1.6 eV off, no better than no change), and oxynitrides, the interface's own dipole and the other properties are unchecked.", "properties": {"barrier for holes": {"bar": "missed, with an error in a change of 0.63 eV, where 0.5 was allowed and predicting no change gives 1.03", "least_change_taken_as_resolved": "0.65 eV"}}, "failed": {"barrier for electrons": "an error in a change of 1.63 eV, against a bar of 0.50 and 1.60 for predicting no change"}}, "known_limit": "Against 12 measured cases on GaN and SiC, ten of this method's conduction edges were within about 0.8 eV, as often high as low. MgO's was about 3 eV too low, and that of an oxide of Al and Ti 1.5 eV too high. So a change in the barrier for electrons between insulators was no better than predicting none.", "caveats": ["By our own rule, a cell is partly crystallised if its cations' strongest Bragg peak is over half a perfect crystal's. Glassy ones have 0.15 to 0.4 of it, and some lie between.", "The hybrid's gaps of these glasses can miss those of real films by about 2 eV either way. Silica's is 9.9 eV against a measured 8.9 (Afanas'ev and Stesmans, 2000), and MgO's barriers on GaN are 2.3 eV for holes and 0.1 for electrons, against a measured 1.2 and 2.8 (Supardan and colleagues, 2019)."], "quench_ps": 14.4, "partly_crystallised": false, "strongest_bragg_peak_of_the_cations": 0.31, "barriers_ev": {"electrons": -1.581, "holes": 1.767}, "r2scan_gap_at_one_k_point_ev": 1.18, "largest_force_left_ev_angstrom": 0.061, "structure_from_learned_potential": {"lattice_angstrom": [[9.228, 5.328, 0.0], [-9.228, 5.328, 0.0], [0.0, 0.0, 48.167]], "sites_fractional": [["Si", 0.0018, 0.5049, 0.5702], ["Si", 0.1712, 0.8408, 0.5699], ["Si", 0.0064, 0.0072, 0.5689], ["Si", 0.1704, 0.3387, 0.5693], ["Si", 0.3361, 0.6729, 0.5693], ["Si", 0.3381, 0.1714, 0.5692], ["Si", 0.502, 0.5057, 0.5681], ["Si", 0.6695, 0.8417, 0.5698], ["Si", 0.5026, 0.0047, 0.5699], ["Si", 0.6704, 0.3417, 0.5681], ["Si", 0.8383, 0.6741, 0.5679], ["Si", 0.8364, 0.1726, 0.5699], ["C", 0.1683, 0.6719, 0.5567], ["C", 0.337, 0.0048, 0.5561], ["C", 0.1715, 0.1723, 0.5562], ["C", 0.335, 0.5051, 0.556], ["C", 0.5026, 0.839, 0.5562], ["C", 0.5018, 0.3381, 0.5556], ["C", 0.6696, 0.6732, 0.5561], ["C", 0.838, 0.0064, 0.5565], ["C", 0.6694, 0.1716, 0.5567], ["C", 0.8371, 0.5062, 0.5555], ["C", 0.0047, 0.8401, 0.5559], ["C", 0.0026, 0.338, 0.5567], ["Si", 0.1667, 0.6675, 0.5172], ["Si", 0.3339, 0.0005, 0.5169], ["Si", 0.1674, 0.1675, 0.5168], ["Si", 0.3333, 0.5008, 0.5167], ["Si", 0.5003, 0.8343, 0.517], ["Si", 0.4999, 0.3338, 0.5166], ["Si", 0.667, 0.668, 0.5168], ["Si", 0.8341, 0.0012, 0.5171], ["Si", 0.667, 0.1671, 0.5171], ["Si", 0.8341, 0.501, 0.5166], ["Si", 0.0009, 0.8345, 0.5167], ["Si", 0.0002, 0.3341, 0.5172], ["C", 0.1667, 0.5, 0.5037], ["C", 0.3333, 0.8333, 0.5037], ["C", 0.1667, 1.0, 0.5037], ["C", 0.3333, 0.3333, 0.5037], ["C", 0.5, 0.6667, 0.5037], ["C", 0.5, 0.1667, 0.5037], ["C", 0.6667, 0.5, 0.5037], ["C", 0.8333, 0.8333, 0.5037], ["C", 0.6667, 1.0, 0.5037], ["C", 0.8333, 0.3333, 0.5037], ["C", 0.0, 0.6667, 0.5037], ["C", 0.0, 0.1667, 0.5037], ["Si", 0.1667, 0.5, 0.4644], ["Si", 0.3333, 0.8333, 0.4644], ["Si", 0.1667, 1.0, 0.4644], ["Si", 0.3333, 0.3333, 0.4644], ["Si", 0.5, 0.6667, 0.4644], ["Si", 0.5, 0.1667, 0.4644], ["Si", 0.6667, 0.5, 0.4644], ["Si", 0.8333, 0.8333, 0.4644], ["Si", 0.6667, 1.0, 0.4644], ["Si", 0.8333, 0.3333, 0.4644], ["Si", 0.0, 0.6667, 0.4644], ["Si", 0.0, 0.1667, 0.4644], ["C", 0.1667, 0.6667, 0.4513], ["C", 0.3333, 0.0, 0.4513], ["C", 0.1667, 0.1667, 0.4513], ["C", 0.3333, 0.5, 0.4513], ["C", 0.5, 0.8333, 0.4513], ["C", 0.5, 0.3333, 0.4513], ["C", 0.6667, 0.6667, 0.4513], ["C", 0.8333, 0.0, 0.4513], ["C", 0.6667, 0.1667, 0.4513], ["C", 0.8333, 0.5, 0.4513], ["C", 0.0, 0.8333, 0.4513], ["C", 0.0, 0.3333, 0.4513], ["Si", 0.1667, 0.6667, 0.4121], ["Si", 0.3333, 0.0, 0.4121], ["Si", 0.1667, 0.1667, 0.4121], ["Si", 0.3333, 0.5, 0.4121], ["Si", 0.5, 0.8333, 0.4121], ["Si", 0.5, 0.3333, 0.4121], ["Si", 0.6667, 0.6667, 0.4121], ["Si", 0.8333, 0.0, 0.4121], ["Si", 0.6667, 0.1667, 0.4121], ["Si", 0.8333, 0.5, 0.4121], ["Si", 0.0, 0.8333, 0.4121], ["Si", 0.0, 0.3333, 0.4121], ["C", 1.0, 0.5, 0.3992], ["C", 0.1667, 0.8333, 0.3992], ["C", 0.0, 0.0, 0.3992], ["C", 0.1667, 0.3333, 0.3992], ["C", 0.3333, 0.6667, 0.3992], ["C", 0.3333, 0.1667, 0.3992], ["C", 0.5, 0.5, 0.3992], ["C", 0.6667, 0.8333, 0.3992], ["C", 0.5, 1.0, 0.3992], ["C", 0.6667, 0.3333, 0.3992], ["C", 0.8333, 0.6667, 0.3992], ["C", 0.8333, 0.1667, 0.3992], ["Si", 1.0, 0.5, 0.3598], ["Si", 0.1667, 0.8333, 0.3598], ["Si", 0.0, 0.0, 0.3598], ["Si", 0.1667, 0.3333, 0.3598], ["Si", 0.3333, 0.6667, 0.3598], ["Si", 0.3333, 0.1667, 0.3598], ["Si", 0.5, 0.5, 0.3598], ["Si", 0.6667, 0.8333, 0.3598], ["Si", 0.5, 1.0, 0.3598], ["Si", 0.6667, 0.3333, 0.3598], ["Si", 0.8333, 0.6667, 0.3598], ["Si", 0.8333, 0.1667, 0.3598], ["C", 0.1667, 0.6667, 0.3468], ["C", 0.3333, 0.0, 0.3468], ["C", 0.1667, 0.1667, 0.3468], ["C", 0.3333, 0.5, 0.3468], ["C", 0.5, 0.8333, 0.3468], ["C", 0.5, 0.3333, 0.3468], ["C", 0.6667, 0.6667, 0.3468], ["C", 0.8333, 0.0, 0.3468], ["C", 0.6667, 0.1667, 0.3468], ["C", 0.8333, 0.5, 0.3468], ["C", 0.0, 0.8333, 0.3468], ["C", 0.0, 0.3333, 0.3468], ["H", 0.1667, 0.6667, 0.3245], ["H", 0.3333, 0.0, 0.3245], ["H", 0.1667, 0.1667, 0.3245], ["H", 0.3333, 0.5, 0.3245], ["H", 0.5, 0.8333, 0.3245], ["H", 0.5, 0.3333, 0.3245], ["H", 0.6667, 0.6667, 0.3245], ["H", 0.8333, 0.0, 0.3245], ["H", 0.6667, 0.1667, 0.3245], ["H", 0.8333, 0.5, 0.3245], ["H", 0.0, 0.8333, 0.3245], ["H", 0.0, 0.3333, 0.3245], ["Si", 0.9981, 0.4974, 0.9998], ["Si", 0.1672, 0.8323, 0.9997], ["Si", 0.0023, 0.0013, 0.0004], ["Si", 0.1632, 0.3305, 0.9998], ["Si", 0.334, 0.669, 0.9992], ["Si", 0.3343, 0.1692, 0.9997], ["Si", 0.4998, 0.5013, 0.9991], ["Si", 0.6656, 0.8336, 0.9991], ["Si", 0.5007, 0.0048, 0.0], ["Si", 0.666, 0.3357, 0.9994], ["Si", 0.8349, 0.668, 0.0004], ["Si", 0.8327, 0.165, 0.9987], ["C", 0.1665, 0.6654, 0.0125], ["C", 0.3322, 0.0007, 0.0128], ["C", 0.1674, 0.168, 0.0134], ["C", 0.332, 0.5004, 0.0118], ["C", 0.4996, 0.8349, 0.0125], ["C", 0.5005, 0.3359, 0.0129], ["C", 0.6663, 0.6674, 0.0125], ["C", 0.8326, 0.9992, 0.0123], ["C", 0.6686, 0.1697, 0.0126], ["C", 0.8334, 0.5006, 0.0129], ["C", 0.0014, 0.8339, 0.0133], ["C", 0.998, 0.3313, 0.0128], ["Si", 0.1668, 0.6664, 0.052], ["Si", 0.3329, 0.0001, 0.052], ["Si", 0.1669, 0.167, 0.0523], ["Si", 0.3331, 0.5001, 0.0518], ["Si", 0.4999, 0.8335, 0.0519], ["Si", 0.5002, 0.3339, 0.052], ["Si", 0.6665, 0.6668, 0.052], ["Si", 0.8329, 0.9999, 0.0519], ["Si", 0.6673, 0.1674, 0.0519], ["Si", 0.8332, 0.4999, 0.0521], ["Si", 0.0004, 0.8335, 0.0523], ["Si", 0.9994, 0.3327, 0.0521], ["C", 0.1667, 0.5, 0.0652], ["C", 0.3333, 0.8333, 0.0652], ["C", 0.1667, 1.0, 0.0652], ["C", 0.3333, 0.3333, 0.0652], ["C", 0.5, 0.6667, 0.0652], ["C", 0.5, 0.1667, 0.0652], ["C", 0.6667, 0.5, 0.0652], ["C", 0.8333, 0.8333, 0.0652], ["C", 0.6667, 1.0, 0.0652], ["C", 0.8333, 0.3333, 0.0652], ["C", 0.0, 0.6667, 0.0652], ["C", 0.0, 0.1667, 0.0652], ["Si", 0.1667, 0.5, 0.1045], ["Si", 0.3333, 0.8333, 0.1045], ["Si", 0.1667, 1.0, 0.1045], ["Si", 0.3333, 0.3333, 0.1045], ["Si", 0.5, 0.6667, 0.1045], ["Si", 0.5, 0.1667, 0.1045], ["Si", 0.6667, 0.5, 0.1045], ["Si", 0.8333, 0.8333, 0.1045], ["Si", 0.6667, 1.0, 0.1045], ["Si", 0.8333, 0.3333, 0.1045], ["Si", 0.0, 0.6667, 0.1045], ["Si", 0.0, 0.1667, 0.1045], ["C", 0.1667, 0.6667, 0.1176], ["C", 0.3333, 0.0, 0.1176], ["C", 0.1667, 0.1667, 0.1176], ["C", 0.3333, 0.5, 0.1176], ["C", 0.5, 0.8333, 0.1176], ["C", 0.5, 0.3333, 0.1176], ["C", 0.6667, 0.6667, 0.1176], ["C", 0.8333, 0.0, 0.1176], ["C", 0.6667, 0.1667, 0.1176], ["C", 0.8333, 0.5, 0.1176], ["C", 0.0, 0.8333, 0.1176], ["C", 0.0, 0.3333, 0.1176], ["Si", 0.1667, 0.6667, 0.1568], ["Si", 0.3333, 0.0, 0.1568], ["Si", 0.1667, 0.1667, 0.1568], ["Si", 0.3333, 0.5, 0.1568], ["Si", 0.5, 0.8333, 0.1568], ["Si", 0.5, 0.3333, 0.1568], ["Si", 0.6667, 0.6667, 0.1568], ["Si", 0.8333, 0.0, 0.1568], ["Si", 0.6667, 0.1667, 0.1568], ["Si", 0.8333, 0.5, 0.1568], ["Si", 0.0, 0.8333, 0.1568], ["Si", 0.0, 0.3333, 0.1568], ["C", 1.0, 0.5, 0.1698], ["C", 0.1667, 0.8333, 0.1698], ["C", 0.0, 0.0, 0.1698], ["C", 0.1667, 0.3333, 0.1698], ["C", 0.3333, 0.6667, 0.1698], ["C", 0.3333, 0.1667, 0.1698], ["C", 0.5, 0.5, 0.1698], ["C", 0.6667, 0.8333, 0.1698], ["C", 0.5, 1.0, 0.1698], ["C", 0.6667, 0.3333, 0.1698], ["C", 0.8333, 0.6667, 0.1698], ["C", 0.8333, 0.1667, 0.1698], ["Si", 1.0, 0.5, 0.2091], ["Si", 0.1667, 0.8333, 0.2091], ["Si", 0.0, 0.0, 0.2091], ["Si", 0.1667, 0.3333, 0.2091], ["Si", 0.3333, 0.6667, 0.2091], ["Si", 0.3333, 0.1667, 0.2091], ["Si", 0.5, 0.5, 0.2091], ["Si", 0.6667, 0.8333, 0.2091], ["Si", 0.5, 1.0, 0.2091], ["Si", 0.6667, 0.3333, 0.2091], ["Si", 0.8333, 0.6667, 0.2091], ["Si", 0.8333, 0.1667, 0.2091], ["C", 0.1667, 0.6667, 0.2222], ["C", 0.3333, 0.0, 0.2222], ["C", 0.1667, 0.1667, 0.2222], ["C", 0.3333, 0.5, 0.2222], ["C", 0.5, 0.8333, 0.2222], ["C", 0.5, 0.3333, 0.2222], ["C", 0.6667, 0.6667, 0.2222], ["C", 0.8333, 0.0, 0.2222], ["C", 0.6667, 0.1667, 0.2222], ["C", 0.8333, 0.5, 0.2222], ["C", 0.0, 0.8333, 0.2222], ["C", 0.0, 0.3333, 0.2222], ["H", 0.1667, 0.6667, 0.2444], ["H", 0.3333, 0.0, 0.2444], ["H", 0.1667, 0.1667, 0.2444], ["H", 0.3333, 0.5, 0.2444], ["H", 0.5, 0.8333, 0.2444], ["H", 0.5, 0.3333, 0.2444], ["H", 0.6667, 0.6667, 0.2444], ["H", 0.8333, 0.0, 0.2444], ["H", 0.6667, 0.1667, 0.2444], ["H", 0.8333, 0.5, 0.2444], ["H", 0.0, 0.8333, 0.2444], ["H", 0.0, 0.3333, 0.2444], ["O", 0.7068, 0.7017, 0.6507], ["Zn", 0.6402, 0.1693, 0.9394], ["O", 0.3318, 0.3464, 0.9192], ["Zr", 0.1766, 0.8306, 0.6853], ["Zn", 0.3207, 0.8725, 0.7481], ["Zn", 0.6578, 0.0379, 0.8343], ["O", 0.4451, 0.3479, 0.86], ["O", 0.3373, 0.6751, 0.9641], ["Zn", 0.8308, 0.9643, 0.7279], ["O", 0.8396, 0.0321, 0.8302], ["O", 0.1975, 0.193, 0.6614], ["Zn", 0.6758, 0.6694, 0.9431], ["O", 0.0161, 0.3414, 0.6575], ["O", 0.92, 0.832, 0.8667], ["Zr", 0.6827, 0.3738, 0.6828], ["Zn", 0.6853, 0.0199, 0.6315], ["Zn", 0.2409, 0.6299, 0.781], ["Zn", 0.0167, 0.1892, 0.6802], ["O", 0.3296, 0.0027, 0.6563], ["O", 0.8436, 0.5024, 0.7668], ["O", 0.3395, 0.1802, 0.9662], ["O", 0.9684, 0.3828, 0.8227], ["O", 0.0345, 0.8505, 0.6524], ["O", 0.3666, 0.5464, 0.6617], ["Zn", 0.4914, 0.8513, 0.946], ["Zn", 0.2758, 0.3193, 0.8818], ["O", 0.1662, 0.5021, 0.921], ["Zn", 0.4791, 0.6878, 0.8163], ["O", 0.0797, 0.4757, 0.7567], ["Zn", 0.5185, 0.0363, 0.6795], ["Zn", 0.8336, 0.3797, 0.8492], ["Zn", 0.0137, 0.2023, 0.6263], ["O", 0.529, 0.3548, 0.6515], ["O", 0.4991, 0.5084, 0.9645], ["Zn", 0.9671, 0.5396, 0.7326], ["O", 0.0139, 0.0041, 0.9668], ["O", 0.1441, 0.6403, 0.7058], ["Zn", 0.9323, 0.1783, 0.8632], ["O", 0.6201, 0.581, 0.7543], ["O", 0.2952, 0.5409, 0.8084], ["O", 0.842, 0.6813, 0.6022], ["O", 0.6507, 0.6762, 0.8186], ["O", 0.6805, 0.5323, 0.9157], ["O", 0.4829, 0.0546, 0.8467], ["O", 0.1846, 0.7041, 0.6521], ["O", 0.7287, 0.8049, 0.7029], ["O", 0.4007, 0.739, 0.7518], ["O", 0.5262, 0.8821, 0.8091], ["O", 0.8399, 0.6725, 0.9664], ["Zn", 0.5955, 0.3756, 0.8877], ["Zn", 0.3363, 0.5108, 0.622], ["O", 0.5033, 0.007, 0.6043], ["Zr", 0.6704, 0.527, 0.6282], ["Zn", 0.3587, 0.8306, 0.6286], ["O", 0.5396, 0.4346, 0.7014], ["O", 0.1412, 0.0163, 0.9145], ["Zn", 0.7344, 0.7432, 0.7791], ["O", 0.5058, 0.0136, 0.9665], ["Zn", 0.1888, 0.1703, 0.9417], ["Zn", 0.5694, 0.0868, 0.8855], ["Zn", 0.4003, 0.972, 0.8056], ["O", 0.1772, 0.3406, 0.6035], ["O", 0.8363, 0.1625, 0.9644], ["Zn", 0.4836, 0.1497, 0.7358], ["Zn", 0.9422, 0.4414, 0.7891], ["Zn", 0.4382, 0.426, 0.7367], ["Zn", 0.1102, 0.3113, 0.7481], ["O", 0.6182, 0.1972, 0.7065], ["Zr", 0.0175, 0.85, 0.9388], ["O", 0.0194, 0.0147, 0.6036], ["O", 0.1596, 0.8194, 0.9655], ["Zn", 0.1033, 0.8763, 0.7976], ["Zn", 0.3046, 0.221, 0.7861], ["Zn", 0.5763, 0.914, 0.7687], ["Zn", 0.1437, 0.3575, 0.8206], ["O", 0.4955, 0.0443, 0.767], ["O", 0.0565, 0.9042, 0.7064], ["Zn", 0.1656, 0.0898, 0.7227], ["O", 0.1183, 0.229, 0.7847], ["O", 0.0074, 0.1435, 0.7199], ["Zn", 0.7135, 0.6264, 0.7174], ["Zn", 0.7845, 0.9905, 0.9325], ["O", 0.9256, 0.8624, 0.7966], ["Zn", 0.8615, 0.3507, 0.632], ["O", 0.3411, 0.1655, 0.6035], ["O", 0.5037, 0.3472, 0.8012], ["O", 0.525, 0.2064, 0.9105], ["O", 0.5029, 0.5088, 0.6023], ["O", 0.9577, 0.1483, 0.9085], ["Zn", 0.3203, 0.492, 0.9428], ["Zn", 0.8208, 0.4964, 0.9392], ["Zn", 0.8368, 0.8625, 0.6236], ["O", 0.6561, 0.8286, 0.9647], ["Zn", 0.1421, 0.6481, 0.9409], ["O", 0.8838, 0.0282, 0.6526], ["Zr", 0.9878, 0.3192, 0.9336], ["O", 0.1538, 0.3233, 0.9654], ["Zn", 0.3725, 0.3724, 0.6753], ["O", 0.8335, 0.8415, 0.922], ["O", 0.6695, 0.355, 0.6019], ["O", 0.7594, 0.1879, 0.8643], ["O", 0.1742, 0.8516, 0.604], ["O", 0.3369, 0.2066, 0.7444], ["O", 0.9922, 0.6725, 0.9181], ["Zn", 0.5613, 0.7332, 0.6689], ["Zn", 0.5237, 0.186, 0.6251], ["Zn", 0.9331, 0.0568, 0.7939], ["O", 0.7671, 0.9397, 0.7652], ["O", 0.6769, 0.8582, 0.6035], ["O", 0.3401, 0.6738, 0.6031], ["O", 0.6073, 0.9801, 0.9167], ["O", 0.6728, 0.1975, 0.6517], ["O", 0.5259, 0.8855, 0.6575], ["Zn", 0.0209, 0.6744, 0.6268], ["O", 0.9935, 0.4884, 0.9658], ["Zn", 0.2819, 0.6, 0.7248], ["O", 0.1307, 0.2623, 0.8553], ["Zn", 0.8927, 0.8664, 0.6771], ["Zn", 0.4889, 0.3246, 0.9399], ["Zn", 0.1686, 0.5313, 0.668], ["Zn", 0.828, 0.8417, 0.8349], ["Zn", 0.9784, 0.9874, 0.8915], ["O", 0.8254, 0.5033, 0.6495], ["Zr", 0.1912, 0.0419, 0.6343], ["O", 0.994, 0.5047, 0.604], ["Zn", 0.5924, 0.4842, 0.8332], ["Zn", 0.4008, 0.1763, 0.84], ["O", 0.2112, 0.797, 0.7827], ["O", 0.8387, 0.1773, 0.6045], ["O", 0.2695, 0.418, 0.7207], ["O", 0.3469, 0.9499, 0.7111], ["Zn", 0.8436, 0.6564, 0.8878], ["O", 0.6614, 0.3405, 0.9653], ["O", 0.8263, 0.3348, 0.9203], ["O", 0.2703, 0.058, 0.81], ["O", 0.8287, 0.5377, 0.7072], ["Zn", 0.6562, 0.4421, 0.7767], ["O", 0.7499, 0.492, 0.8587]]}, "structure_after_r2scan": {"lattice_angstrom": [[9.228, 5.328, 0.0], [-9.228, 5.328, 0.0], [0.0, 0.0, 48.167]], "sites_fractional": [["Si", 0.0, 0.5008, 0.57], ["Si", 0.1695, 0.8367, 0.5697], ["Si", 0.0043, 0.0035, 0.5689], ["Si", 0.1687, 0.335, 0.5693], ["Si", 0.3347, 0.669, 0.5692], ["Si", 0.3357, 0.167, 0.5692], ["Si", 0.5008, 0.502, 0.5681], ["Si", 0.6677, 0.8377, 0.5697], ["Si", 0.5006, 0.0003, 0.5697], ["Si", 0.6689, 0.3375, 0.5678], ["Si", 0.836, 0.6696, 0.5679], ["Si", 0.8348, 0.169, 0.5699], ["C", 0.167, 0.6684, 0.5568], ["C", 0.3354, 0.0014, 0.5561], ["C", 0.1698, 0.1689, 0.5563], ["C", 0.334, 0.5018, 0.5561], ["C", 0.5011, 0.8354, 0.5562], ["C", 0.5002, 0.3345, 0.5558], ["C", 0.6682, 0.6699, 0.5562], ["C", 0.8364, 0.0031, 0.5566], ["C", 0.6679, 0.1681, 0.5567], ["C", 0.8357, 0.5028, 0.5555], ["C", 0.0028, 0.8364, 0.5561], ["C", 0.0012, 0.3347, 0.5567], ["Si", 0.1665, 0.6669, 0.5172], ["Si", 0.3337, 0.9999, 0.5169], ["Si", 0.1672, 0.1669, 0.5168], ["Si", 0.3331, 0.5002, 0.5168], ["Si", 0.5001, 0.8337, 0.517], ["Si", 0.4995, 0.3331, 0.5166], ["Si", 0.6668, 0.6674, 0.5168], ["Si", 0.834, 0.0006, 0.5171], ["Si", 0.6668, 0.1665, 0.517], ["Si", 0.834, 0.5005, 0.5166], ["Si", 0.0006, 0.8339, 0.5167], ["Si", 0.0, 0.3335, 0.5171], ["C", 0.1667, 0.5, 0.5037], ["C", 0.3333, 0.8333, 0.5037], ["C", 0.1667, 1.0, 0.5037], ["C", 0.3333, 0.3333, 0.5037], ["C", 0.5, 0.6667, 0.5037], ["C", 0.5, 0.1667, 0.5037], ["C", 0.6667, 0.5, 0.5037], ["C", 0.8333, 0.8333, 0.5037], ["C", 0.6667, 1.0, 0.5037], ["C", 0.8333, 0.3333, 0.5037], ["C", 0.0, 0.6667, 0.5037], ["C", 0.0, 0.1667, 0.5037], ["Si", 0.1667, 0.5, 0.4644], ["Si", 0.3333, 0.8333, 0.4644], ["Si", 0.1667, 1.0, 0.4644], ["Si", 0.3333, 0.3333, 0.4644], ["Si", 0.5, 0.6667, 0.4644], ["Si", 0.5, 0.1667, 0.4644], ["Si", 0.6667, 0.5, 0.4644], ["Si", 0.8333, 0.8333, 0.4644], ["Si", 0.6667, 1.0, 0.4644], ["Si", 0.8333, 0.3333, 0.4644], ["Si", 0.0, 0.6667, 0.4644], ["Si", 0.0, 0.1667, 0.4644], ["C", 0.1667, 0.6667, 0.4513], ["C", 0.3333, 0.0, 0.4513], ["C", 0.1667, 0.1667, 0.4513], ["C", 0.3333, 0.5, 0.4513], ["C", 0.5, 0.8333, 0.4513], ["C", 0.5, 0.3333, 0.4513], ["C", 0.6667, 0.6667, 0.4513], ["C", 0.8333, 0.0, 0.4513], ["C", 0.6667, 0.1667, 0.4513], ["C", 0.8333, 0.5, 0.4513], ["C", 0.0, 0.8333, 0.4513], ["C", 0.0, 0.3333, 0.4513], ["Si", 0.1667, 0.6667, 0.4121], ["Si", 0.3333, 0.0, 0.4121], ["Si", 0.1667, 0.1667, 0.4121], ["Si", 0.3333, 0.5, 0.4121], ["Si", 0.5, 0.8333, 0.4121], ["Si", 0.5, 0.3333, 0.4121], ["Si", 0.6667, 0.6667, 0.4121], ["Si", 0.8333, 0.0, 0.4121], ["Si", 0.6667, 0.1667, 0.4121], ["Si", 0.8333, 0.5, 0.4121], ["Si", 0.0, 0.8333, 0.4121], ["Si", 0.0, 0.3333, 0.4121], ["C", 1.0, 0.5, 0.3992], ["C", 0.1667, 0.8333, 0.3992], ["C", 0.0, 0.0, 0.3992], ["C", 0.1667, 0.3333, 0.3992], ["C", 0.3333, 0.6667, 0.3992], ["C", 0.3333, 0.1667, 0.3992], ["C", 0.5, 0.5, 0.3992], ["C", 0.6667, 0.8333, 0.3992], ["C", 0.5, 1.0, 0.3992], ["C", 0.6667, 0.3333, 0.3992], ["C", 0.8333, 0.6667, 0.3992], ["C", 0.8333, 0.1667, 0.3992], ["Si", 1.0, 0.5, 0.3598], ["Si", 0.1667, 0.8333, 0.3598], ["Si", 0.0, 0.0, 0.3598], ["Si", 0.1667, 0.3333, 0.3598], ["Si", 0.3333, 0.6667, 0.3598], ["Si", 0.3333, 0.1667, 0.3598], ["Si", 0.5, 0.5, 0.3598], ["Si", 0.6667, 0.8333, 0.3598], ["Si", 0.5, 1.0, 0.3598], ["Si", 0.6667, 0.3333, 0.3598], ["Si", 0.8333, 0.6667, 0.3598], ["Si", 0.8333, 0.1667, 0.3598], ["C", 0.1667, 0.6667, 0.3468], ["C", 0.3333, 0.0, 0.3468], ["C", 0.1667, 0.1667, 0.3468], ["C", 0.3333, 0.5, 0.3468], ["C", 0.5, 0.8333, 0.3468], ["C", 0.5, 0.3333, 0.3468], ["C", 0.6667, 0.6667, 0.3468], ["C", 0.8333, 0.0, 0.3468], ["C", 0.6667, 0.1667, 0.3468], ["C", 0.8333, 0.5, 0.3468], ["C", 0.0, 0.8333, 0.3468], ["C", 0.0, 0.3333, 0.3468], ["H", 0.1667, 0.6667, 0.3245], ["H", 0.3333, 0.0, 0.3245], ["H", 0.1667, 0.1667, 0.3245], ["H", 0.3333, 0.5, 0.3245], ["H", 0.5, 0.8333, 0.3245], ["H", 0.5, 0.3333, 0.3245], ["H", 0.6667, 0.6667, 0.3245], ["H", 0.8333, 0.0, 0.3245], ["H", 0.6667, 0.1667, 0.3245], ["H", 0.8333, 0.5, 0.3245], ["H", 0.0, 0.8333, 0.3245], ["H", 0.0, 0.3333, 0.3245], ["Si", 0.9964, 0.4946, 1.0], ["Si", 0.1658, 0.8298, 0.9999], ["Si", 0.0007, 0.9985, 0.0005], ["Si", 0.1614, 0.3277, 0.9999], ["Si", 0.3319, 0.6659, 0.9994], ["Si", 0.3326, 0.1662, 0.9999], ["Si", 0.498, 0.4987, 0.9992], ["Si", 0.6645, 0.8312, 0.9993], ["Si", 0.4995, 0.0022, 0.0001], ["Si", 0.6641, 0.3326, 0.9996], ["Si", 0.8332, 0.6652, 0.0006], ["Si", 0.8315, 0.1628, 0.999], ["C", 0.1649, 0.6629, 0.0126], ["C", 0.3313, 0.9983, 0.0128], ["C", 0.1658, 0.1654, 0.0133], ["C", 0.3305, 0.4978, 0.0118], ["C", 0.4984, 0.8325, 0.0125], ["C", 0.499, 0.3335, 0.0128], ["C", 0.665, 0.6651, 0.0125], ["C", 0.8317, 0.9972, 0.0124], ["C", 0.6673, 0.1673, 0.0126], ["C", 0.8319, 0.4981, 0.0129], ["C", 0.0, 0.8315, 0.0132], ["C", 0.9969, 0.3293, 0.0129], ["Si", 0.1664, 0.6659, 0.052], ["Si", 0.3327, 0.9996, 0.052], ["Si", 0.1666, 0.1665, 0.0523], ["Si", 0.3327, 0.4995, 0.0518], ["Si", 0.4996, 0.8331, 0.0519], ["Si", 0.4999, 0.3336, 0.052], ["Si", 0.6662, 0.6663, 0.052], ["Si", 0.8328, 0.9995, 0.0519], ["Si", 0.6671, 0.167, 0.0519], ["Si", 0.8329, 0.4994, 0.0521], ["Si", 0.0002, 0.8331, 0.0523], ["Si", 0.9991, 0.3323, 0.0521], ["C", 0.1667, 0.5, 0.0652], ["C", 0.3333, 0.8333, 0.0652], ["C", 0.1667, 1.0, 0.0652], ["C", 0.3333, 0.3333, 0.0652], ["C", 0.5, 0.6667, 0.0652], ["C", 0.5, 0.1667, 0.0652], ["C", 0.6667, 0.5, 0.0652], ["C", 0.8333, 0.8333, 0.0652], ["C", 0.6667, 1.0, 0.0652], ["C", 0.8333, 0.3333, 0.0652], ["C", 0.0, 0.6667, 0.0652], ["C", 0.0, 0.1667, 0.0652], ["Si", 0.1667, 0.5, 0.1045], ["Si", 0.3333, 0.8333, 0.1045], ["Si", 0.1667, 1.0, 0.1045], ["Si", 0.3333, 0.3333, 0.1045], ["Si", 0.5, 0.6667, 0.1045], ["Si", 0.5, 0.1667, 0.1045], ["Si", 0.6667, 0.5, 0.1045], ["Si", 0.8333, 0.8333, 0.1045], ["Si", 0.6667, 1.0, 0.1045], ["Si", 0.8333, 0.3333, 0.1045], ["Si", 0.0, 0.6667, 0.1045], ["Si", 0.0, 0.1667, 0.1045], ["C", 0.1667, 0.6667, 0.1176], ["C", 0.3333, 0.0, 0.1176], ["C", 0.1667, 0.1667, 0.1176], ["C", 0.3333, 0.5, 0.1176], ["C", 0.5, 0.8333, 0.1176], ["C", 0.5, 0.3333, 0.1176], ["C", 0.6667, 0.6667, 0.1176], ["C", 0.8333, 0.0, 0.1176], ["C", 0.6667, 0.1667, 0.1176], ["C", 0.8333, 0.5, 0.1176], ["C", 0.0, 0.8333, 0.1176], ["C", 0.0, 0.3333, 0.1176], ["Si", 0.1667, 0.6667, 0.1568], ["Si", 0.3333, 0.0, 0.1568], ["Si", 0.1667, 0.1667, 0.1568], ["Si", 0.3333, 0.5, 0.1568], ["Si", 0.5, 0.8333, 0.1568], ["Si", 0.5, 0.3333, 0.1568], ["Si", 0.6667, 0.6667, 0.1568], ["Si", 0.8333, 0.0, 0.1568], ["Si", 0.6667, 0.1667, 0.1568], ["Si", 0.8333, 0.5, 0.1568], ["Si", 0.0, 0.8333, 0.1568], ["Si", 0.0, 0.3333, 0.1568], ["C", 1.0, 0.5, 0.1698], ["C", 0.1667, 0.8333, 0.1698], ["C", 0.0, 0.0, 0.1698], ["C", 0.1667, 0.3333, 0.1698], ["C", 0.3333, 0.6667, 0.1698], ["C", 0.3333, 0.1667, 0.1698], ["C", 0.5, 0.5, 0.1698], ["C", 0.6667, 0.8333, 0.1698], ["C", 0.5, 1.0, 0.1698], ["C", 0.6667, 0.3333, 0.1698], ["C", 0.8333, 0.6667, 0.1698], ["C", 0.8333, 0.1667, 0.1698], ["Si", 1.0, 0.5, 0.2091], ["Si", 0.1667, 0.8333, 0.2091], ["Si", 0.0, 0.0, 0.2091], ["Si", 0.1667, 0.3333, 0.2091], ["Si", 0.3333, 0.6667, 0.2091], ["Si", 0.3333, 0.1667, 0.2091], ["Si", 0.5, 0.5, 0.2091], ["Si", 0.6667, 0.8333, 0.2091], ["Si", 0.5, 1.0, 0.2091], ["Si", 0.6667, 0.3333, 0.2091], ["Si", 0.8333, 0.6667, 0.2091], ["Si", 0.8333, 0.1667, 0.2091], ["C", 0.1667, 0.6667, 0.2222], ["C", 0.3333, 0.0, 0.2222], ["C", 0.1667, 0.1667, 0.2222], ["C", 0.3333, 0.5, 0.2222], ["C", 0.5, 0.8333, 0.2222], ["C", 0.5, 0.3333, 0.2222], ["C", 0.6667, 0.6667, 0.2222], ["C", 0.8333, 0.0, 0.2222], ["C", 0.6667, 0.1667, 0.2222], ["C", 0.8333, 0.5, 0.2222], ["C", 0.0, 0.8333, 0.2222], ["C", 0.0, 0.3333, 0.2222], ["H", 0.1667, 0.6667, 0.2444], ["H", 0.3333, 0.0, 0.2444], ["H", 0.1667, 0.1667, 0.2444], ["H", 0.3333, 0.5, 0.2444], ["H", 0.5, 0.8333, 0.2444], ["H", 0.5, 0.3333, 0.2444], ["H", 0.6667, 0.6667, 0.2444], ["H", 0.8333, 0.0, 0.2444], ["H", 0.6667, 0.1667, 0.2444], ["H", 0.8333, 0.5, 0.2444], ["H", 0.0, 0.8333, 0.2444], ["H", 0.0, 0.3333, 0.2444], ["O", 0.6996, 0.6876, 0.6509], ["Zn", 0.639, 0.1628, 0.9399], ["O", 0.3254, 0.3345, 0.9194], ["Zr", 0.1568, 0.8063, 0.6855], ["Zn", 0.292, 0.8375, 0.749], ["Zn", 0.6401, 0.0097, 0.8349], ["O", 0.43, 0.3187, 0.8604], ["O", 0.3326, 0.6687, 0.9642], ["Zn", 0.8076, 0.9343, 0.7277], ["O", 0.8188, 0.0006, 0.831], ["O", 0.1825, 0.1723, 0.6607], ["Zn", 0.6717, 0.6598, 0.9434], ["O", 0.0054, 0.3216, 0.6574], ["O", 0.911, 0.8119, 0.8665], ["Zr", 0.665, 0.3479, 0.6823], ["Zn", 0.6799, 0.0061, 0.6315], ["Zn", 0.2192, 0.5957, 0.7815], ["Zn", 0.0002, 0.1655, 0.68], ["O", 0.3174, 0.9828, 0.6575], ["O", 0.8207, 0.4728, 0.7677], ["O", 0.3357, 0.174, 0.9663], ["O", 0.9513, 0.3558, 0.8229], ["O", 0.0237, 0.8333, 0.6517], ["O", 0.3559, 0.5293, 0.6618], ["Zn", 0.4874, 0.8438, 0.9466], ["Zn", 0.2612, 0.2912, 0.8827], ["O", 0.1618, 0.4934, 0.921], ["Zn", 0.4582, 0.6564, 0.8164], ["O", 0.0552, 0.4436, 0.7569], ["Zn", 0.5053, 0.0166, 0.6785], ["Zn", 0.8192, 0.3561, 0.8498], ["Zn", 0.0113, 0.1902, 0.6258], ["O", 0.5196, 0.3401, 0.6506], ["O", 0.4959, 0.5034, 0.9644], ["Zn", 0.9436, 0.5116, 0.7331], ["O", 0.0106, 0.9978, 0.9666], ["O", 0.1201, 0.6156, 0.7064], ["Zn", 0.9153, 0.1518, 0.8647], ["O", 0.5948, 0.5463, 0.7546], ["O", 0.2754, 0.5069, 0.8085], ["O", 0.8379, 0.6727, 0.6025], ["O", 0.6298, 0.6447, 0.819], ["O", 0.6752, 0.5185, 0.9158], ["O", 0.4675, 0.0262, 0.847], ["O", 0.1761, 0.6881, 0.6523], ["O", 0.703, 0.7751, 0.7031], ["O", 0.375, 0.7063, 0.752], ["O", 0.5064, 0.8511, 0.8094], ["O", 0.8371, 0.6673, 0.9664], ["Zn", 0.5857, 0.3589, 0.8885], ["Zn", 0.3349, 0.5041, 0.6214], ["O", 0.4994, 0.999, 0.6042], ["Zr", 0.6667, 0.5149, 0.6282], ["Zn", 0.3524, 0.8194, 0.6286], ["O", 0.5164, 0.4043, 0.7011], ["O", 0.1341, 0.0063, 0.9143], ["Zn", 0.7117, 0.7091, 0.7792], ["O", 0.5052, 0.0091, 0.9665], ["Zn", 0.1822, 0.1604, 0.9423], ["Zn", 0.5583, 0.0667, 0.8865], ["Zn", 0.3803, 0.9399, 0.8061], ["O", 0.1745, 0.3348, 0.6035], ["O", 0.8344, 0.1586, 0.9645], ["Zn", 0.4565, 0.1133, 0.7353], ["Zn", 0.9214, 0.4122, 0.7894], ["Zn", 0.4131, 0.3916, 0.7359], ["Zn", 0.0856, 0.278, 0.7486], ["O", 0.5941, 0.1692, 0.7062], ["Zr", 0.0141, 0.8412, 0.9393], ["O", 0.016, 0.0085, 0.6039], ["O", 0.1575, 0.8154, 0.9656], ["Zn", 0.0806, 0.843, 0.7988], ["Zn", 0.2802, 0.1849, 0.7865], ["Zn", 0.5525, 0.8805, 0.7686], ["Zn", 0.1235, 0.3254, 0.8214], ["O", 0.4711, 0.0101, 0.767], ["O", 0.029, 0.8746, 0.7061], ["Zn", 0.1405, 0.0584, 0.7228], ["O", 0.0938, 0.194, 0.7851], ["O", 0.9836, 0.1139, 0.7198], ["Zn", 0.6858, 0.5954, 0.7172], ["Zn", 0.7811, 0.9801, 0.9335], ["O", 0.9024, 0.8281, 0.7968], ["Zn", 0.8559, 0.3387, 0.6313], ["O", 0.3362, 0.1565, 0.6038], ["O", 0.4812, 0.3105, 0.8019], ["O", 0.5176, 0.1899, 0.911], ["O", 0.502, 0.5024, 0.6024], ["O", 0.9498, 0.1352, 0.9085], ["Zn", 0.3161, 0.4833, 0.9429], ["Zn", 0.8198, 0.4886, 0.9402], ["Zn", 0.8321, 0.85, 0.6229], ["O", 0.6553, 0.8247, 0.9648], ["Zn", 0.1415, 0.6416, 0.9415], ["O", 0.8677, 0.0077, 0.6528], ["Zr", 0.9845, 0.311, 0.9337], ["O", 0.1498, 0.3177, 0.9655], ["Zn", 0.3589, 0.3509, 0.6731], ["O", 0.8277, 0.8293, 0.9219], ["O", 0.6686, 0.3479, 0.6018], ["O", 0.7441, 0.1643, 0.8643], ["O", 0.1719, 0.8448, 0.604], ["O", 0.3107, 0.1728, 0.7448], ["O", 0.9886, 0.6636, 0.9184], ["Zn", 0.55, 0.7158, 0.6691], ["Zn", 0.521, 0.1774, 0.6238], ["Zn", 0.9087, 0.022, 0.7944], ["O", 0.7439, 0.9068, 0.7652], ["O", 0.6734, 0.8499, 0.6035], ["O", 0.3373, 0.6672, 0.6031], ["O", 0.602, 0.9651, 0.9166], ["O", 0.6634, 0.1823, 0.6516], ["O", 0.5164, 0.8688, 0.6572], ["Zn", 0.0166, 0.6649, 0.6262], ["O", 0.9902, 0.483, 0.9658], ["Zn", 0.2519, 0.5671, 0.725], ["O", 0.1144, 0.2334, 0.8561], ["Zn", 0.8718, 0.8402, 0.6765], ["Zn", 0.4853, 0.3165, 0.9406], ["Zn", 0.1567, 0.5118, 0.6666], ["Zn", 0.8074, 0.8094, 0.8355], ["Zn", 0.9689, 0.969, 0.8913], ["O", 0.8151, 0.485, 0.6503], ["Zr", 0.1856, 0.0243, 0.6337], ["O", 0.9905, 0.4977, 0.604], ["Zn", 0.5743, 0.4535, 0.8335], ["Zn", 0.387, 0.1488, 0.8399], ["O", 0.1868, 0.7616, 0.7839], ["O", 0.8364, 0.1705, 0.6047], ["O", 0.2445, 0.3877, 0.7217], ["O", 0.3179, 0.9221, 0.7127], ["Zn", 0.8374, 0.6391, 0.8883], ["O", 0.6591, 0.3353, 0.9653], ["O", 0.823, 0.3263, 0.9201], ["O", 0.2491, 0.0237, 0.8108], ["O", 0.8034, 0.5075, 0.7081], ["Zn", 0.6305, 0.407, 0.7766], ["O", 0.7373, 0.4707, 0.8586]]}, "definitions": "The barrier for holes is the channel's valence edge less the insulator's, and that for electrons is the insulator's conduction edge less the channel's. By our own rule, the glass's valence edge passes over one filled level for every 20 anions, which in oxides usually puts it 0.2 to 0.7 eV under the highest, and with nitrogen can put it further. Its conduction edge passes over up to as many empty levels that are spread over fewer than ten atoms.", "run_times": ["r²SCAN and HSE06 on the channel's crystal (8 atoms): 8 s on 16 vCPUs (Intel Xeon).", "melt, quench and vibrations of the glass with PET-MAD, 6 runs (134 atoms): 2,871 to 3,085 s each on 4 vCPUs (AMD EPYC).", "r²SCAN relaxation of the glass in the DFT code, 6 runs (134 atoms): 192 to 820 s each on 16 vCPUs (AMD EPYC, Intel Xeon).", "levels of the glass in the DFT code, once with HSE06 and twice with dielectric-dependent PBE0, 6 runs (134 atoms): 472 to 1,155 s each on 16 vCPUs (AMD EPYC, Intel Xeon).", "melt and quench of the insulator on the channel with PET-MAD, 10 runs (306 atoms): 1,119 to 6,105 s each on 16 vCPUs (AMD EPYC, Intel Xeon).", "r²SCAN relaxation of the stack in the DFT code, 10 runs (402 atoms): 207 to 806 s each on 16 vCPUs (AMD EPYC, Intel Xeon)."]}